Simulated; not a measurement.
{"formula": "LaTi2Al20", "space_group": "Fd-3m", "property": "relaxed structure and ground state", "method": {"name": "r²SCAN+rVV10", "program": "dft", "in_general": "The crystal is relaxed with density functional theory in a plane-wave PAW code, using r²SCAN+rVV10, with spin. That is r²SCAN, a meta-GGA functional, with the nonlocal rVV10 term for dispersion forces. DFT starts from a learned potential's guess (PET-MAD or PET-OMat) where that lies near the starting structure, and from the starting structure too where the guess goes far. A few collinear magnetic orders are tried wherever a moment survives, and the relaxation keeps the starting symmetry unless such an order lowers it. All this is at 0 K, for perfectly ordered crystals, without zero-point energy, spin–orbit coupling or a Hubbard U."}, "values": {"volume_Å3_per_atom": 17.03, "density_g_per_cm3": 3.28, "formation_energy_eV_per_atom": -0.247, "cohesive_energy_eV_per_atom": 4.11, "band_gap_eV": 0.0, "magnetic_order": "none"}, "structure": {"origin_choice": 2, "cell": {"a": 14.632}, "sites": [["La", "8a", 0.125, 0.125, 0.125], ["Ti", "16d", 0.5, 0.5, 0.5], ["Al", "16c", 0, 0, 0], ["Al", "48f", 0.4873, 0.125, 0.125], ["Al", "96g", 0.0589, 0.0589, 0.3262]], "relaxed_in": "r²SCAN+rVV10", "starting_structure": "a measured one from the Crystallography Open Database", "before_relaxation": {"space_group": "Fd-3m", "origin_choice": 2, "cell": {"a": 14.771}, "sites": [["La", "8a", 0.125, 0.125, 0.125], ["Ti", "16d", 0.5, 0.5, 0.5], ["Al", "16c", 0, 0, 0], ["Al", "48f", 0.4871, 0.125, 0.125], ["Al", "96g", 0.0591, 0.0591, 0.3256]]}}, "measured": ["Measured at 298 K: a = 14.771 Å (Kangas et al., Journal of Solid State Chemistry, 2012; COD 1562862). The relaxed volume is 2.8% smaller. In the measured cell, the relaxed fractional coordinates put every atom within 0.01 Å of its measured place."], "notes_on_the_results": {"notes": ["Relaxed LaTi₂Al₂₀: space group Fd-3m, 46 atoms in the primitive cell, 17.03 Å³ per atom, 3.28 g/cm³", "Neighbours: La has 16 Al (4 at 3.17 and 12 at 3.25 Å). Ti has 12 Al (6 at 2.59 and 6 at 2.82 Å) [icosahedron]. Al1 has 12 Al at 3.13 Å and 2 La at 3.17 Å. Al2 has 2 Ti at 2.59 Å and 10 Al (2 at 2.73, 4 at 2.85 and 4 at 2.87 Å). Al3 has 10 Al at 2.73 to 3.13 Å, 1 Ti at 2.82 Å and 1 La at 3.25 Å.", "Formation energy: −0.247 eV per atom, from double hcp La (space group P6_3/mmc), ω-Ti (space group P6/mmm, lower in r²SCAN+rVV10 than its usual form) and fcc Al (space group Fm-3m).", "Magnetism: no moments survive from a start with parallel spins.", "Band gap (r²SCAN+rVV10): none, so it is a metal. The density of states at the Fermi level, averaged over about 0.1 eV, is 0.31 per eV per atom."]}, "run_times": {"this_calculation": ["The learned potential PET-MAD, first guess at the structure, which DFT may not use (46 atoms): 7 s on 4 vCPUs (AMD EPYC).", "r²SCAN+rVV10 single point, 4 runs (46 atoms): from 7 s (5×5×5 k-mesh) to 13 s (4×4×4 k-mesh, light settings) on 16 vCPUs (AMD EPYC), summing to 40 s.", "r²SCAN+rVV10 relaxation (46 atoms, 4×4×4 k-mesh, 5 steps): 14 s on 16 vCPUs (AMD EPYC).", "r²SCAN+rVV10 single point with band energies (46 atoms, 4×4×4 k-mesh, bands at 32 k-points): 26 s on 16 vCPUs (AMD EPYC).", "Together these used 22 vCPU-minutes."]}}